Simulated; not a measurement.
{"formula": "Y3O3Se", "space_group": "R-3", "property": "elastic stiffness", "method": {"name": "r²SCAN, from the stresses under strains of about 1% with the atoms relaxed, at 0 K", "program": "dft", "known_error": "In our tests of r²SCAN on semiconductors and insulators without moments, the bulk modulus was typically 6% from the measured one (167 crystals), and the shear modulus 4%, mostly too high (57)."}, "notes": ["The constants are the independent ones, in Voigt's notation, with x along a and y in the plane of a and b.", "The first three moduli are a polycrystal's, as Hill's means of Reuss's and Voigt's bounds, and they give the sound speeds and the Debye temperature. The hydrostatic bulk modulus is a single crystal's, in the limit of zero pressure. The minimum conductivity is Cahill's estimate of what vibrations alone would carry in the same solid fully disordered, at high temperature, and isn't the crystal's.", "An elastically stable crystal can still have unstable vibrations."], "values": {"bulk_modulus_GPa": 106, "shear_modulus_GPa": 58.1, "young_modulus_GPa": 147, "poisson_ratio": 0.27, "elastically_stable": true, "elastic_constants_GPa": {"C11": 187, "C12": 84.5, "C13": 61.5, "C33": 168, "C44": 64.6, "C14": 0.1, "C15": 1.0}, "density_g_per_cm3": 5.16, "hydrostatic_bulk_modulus_GPa": 105, "bulk_modulus_bounds_GPa": [105, 106], "shear_modulus_bounds_GPa": [57.7, 58.5], "universal_anisotropy_index": 0.07, "bulk_over_shear_modulus": 1.82, "young_moduli_along_x_y_z_GPa": [142, 142, 140], "linear_compressibilities_along_x_y_z_per_TPa": [2.79, 2.79, 3.91], "longitudinal_sound_speed_km_per_s": 5.96, "transverse_sound_speed_km_per_s": 3.36, "mean_sound_speed_km_per_s": 3.73, "debye_temperature_K": 423, "minimum_lattice_thermal_conductivity_W_per_m_K": 1.0}, "structure": {"cell": {"a": 6.583, "c": 20.246}, "sites": [["Y", "18f", -0.0001, 0.3304, 0.4038], ["O", "18f", 0.0001, 0.3325, 0.6241], ["Se", "6c", 0, 0, 0.1667]], "relaxed_in": "r²SCAN", "starting_structure": "a calculated one from the Alexandria database"}, "ground_state": {"method": "r²SCAN", "program": "dft", "energy_above_hull_meV_per_atom": 34, "magnetic_order": "none"}, "notes_on_the_results": {"notes": ["The remaining notes are on the crystal's structure and ground state.", "At its size, the gap in r²SCAN is typically 20 to 40% too narrow, by our tests, and can be under half the real one."]}, "run_times": {"this_property": ["r²SCAN relaxation in a fixed cell for the elastic constants, 5 runs (14 atoms, 200 k-points): from 8 s (1 step) to 38 s (4 steps) on 16 vCPUs (AMD EPYC), summing to 2.3 min."]}}